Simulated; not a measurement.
{"formula": "In7AlP8", "space_group": "F-43m", "property": "point defect", "of": {"defect": "In vacancy", "site": ["In", "4a", 0, 0, 0]}, "method": {"name": "r²SCAN+rVV10 supercell at one k-point, searched from several starting structures in PBEsol, corrected for its size, and set against HSE06's band edges", "program": "VASP 6.6.1, with our DFT code for the band edges and the permittivity, and pydefect 0.10.1 for the correction", "known_error": "This sort of defect wasn't checked systematically, but donors' levels deeper than 0.1 eV were 0.4 eV from measured ones on average, and anion vacancies' 0.6 eV; formation energies were 0.5 eV off for Schottky and Frenkel pairs, nearly all in halides, and a like calculation of neutral oxygen vacancies was 0.8 eV off."}, "notes": ["At a charge of −1 or above, the vacancy's holes can bond the anions around it in many ways. So further starting structures brought those anions together, or moved one towards the empty site. The most promising new structures, if any, were also relaxed in r²SCAN+rVV10, and count where it finds them clearly lower. A still lower one isn't ruled out.", "The remaining notes are on the crystal's structure and ground state.", "The gap in r²SCAN+rVV10 is typically 20 to 30% too narrow, by our tests."], "caution": "Some of these results are doubtful; see the notes after them.", "structure": {"cell": {"a": 11.663}, "sites": [["In", "4a", 0, 0, 0], ["In", "24g", 0.0006, 0.25, 0.25], ["Al", "4b", 0.5, 0.5, 0.5], ["P", "16e", 0.3806, 0.3806, 0.3806], ["P", "16e", 0.875, 0.875, 0.875]], "relaxed_in": "r²SCAN+rVV10", "starting_structure": "an ordered model of a disordered alloy, made by putting other elements into a structure from the Materials Project or the Crystallography Open Database and relaxing it with the learned potential PET-OMat"}, "values": {"host_band_gap_eV": 1.7, "stable_charges": [1, -3], "further_charges_may_be_stable": true, "transition_levels": [{"charges": "+1/-3", "above_valence_band_eV": 1.22, "below_conduction_band_eV": 0.48}], "formation_energy_with_fermi_level_at_valence_band_top_eV": {"+1": 1.36, "0": 2.74, "-1": 4.03, "-2": null, "-3": 6.23}, "formation_energy_with_fermi_level_in_mid_gap_eV": 2.21, "growth_for_these_energies": {"favours_the_defect": "most", "chemical_potentials_from_elements_at_0_K_eV": {"In": -0.7}, "in_equilibrium_with": ["the phases into which the crystal would decompose, in its place", "elemental P", "solid InP from the Materials Project"]}, "opposite_growth": {"chemical_potentials_from_elements_at_0_K_eV": {"In": 0.0}, "in_equilibrium_with": ["the phases into which the crystal would decompose, in its place", "elemental In"], "adds_to_formation_energy_eV": 0.71}, "capture_of_a_carrier": {"charge_before": 0, "captures": "hole", "zero_phonon_line_eV": 1.38, "relaxation_energy_eV": 0.24, "mean_phonon_energy_meV": 23, "huang_rhys_factor": null, "classical_barrier_to_nonradiative_capture_eV": null, "emission_peak_if_radiative_eV": 1.15, "emission_width_at_300_K_eV": 0.27}}, "ground_state": {"method": "r²SCAN+rVV10", "program": "our DFT code", "energy_above_hull_meV_per_atom": 9, "magnetic_order": "none"}, "notes_on_the_results": {"notes": ["Charges from +1 to −3 were calculated, in a supercell of 64 atoms whose images lie 11.7 Å apart. There, at one mean-value k-point, away from Γ, VASP relaxed 29 defect structures with PBEsol, and then, with r²SCAN+rVV10, the best at each charge that the defect held. A relaxation stops, often at its first step in the second functional, once it is predicted to gain under 4 meV more in the first or 8 meV in the second, and that gain is counted. One that runs out of steps may have up to 50 meV left. The size correction (after Kumagai and Oba) uses a static permittivity of 12.0. Of two sites it is on the one that is lowest at a charge of −3, by 0.25 eV in PBEsol. Its other charges were started only there, and on another site its levels may differ.", "Aligned by the mean electrostatic potential, HSE06's valence-band top lies 0.24 eV below r²SCAN+rVV10's, and its conduction-band bottom 0.11 eV above r²SCAN+rVV10's, whose gap is 1.35 eV with the supercell's settings. Unless it is said below, a deep level stays put while those edges move, so its depth changes by that edge's shift.", "At a charge of −3, its 4 nearest P (at first 2.52 Å away) move about 0.35 Å inwards. At a charge of +1, one P atom nearby moves 2.6 Å, into the empty site, and then has 3 P at 2.25 Å.", "At a charge of −1 it or the atoms near it can rearrange, but the best such structure that was found misses being stable by 0.24 eV where it comes nearest: one P atom nearby moves 2.0 Å, into the empty site, and then has 2 P at 2.27 Å.", "These energies put the crystal 9 meV per atom above its competing phases of other formulas, which is within the functional's error, so it is taken as level with them, which narrows the chemical potentials' range or fixes them.", "At a charge of 0 the defect can capture a hole from the valence-band top, which frees 1.38 eV. The atoms then move, by 4.3 amu^½ Å in mass-weighted distance, and give 0.24 eV to phonons, so the emission peaks at 1.15 eV. Of that relaxation, 0.04 eV is the correction for the cell's size, mostly for the ions' polarisation beyond it. The motion and its forces are only those within the cell. By the forces that set off that motion, the phonons' mean energy is 23 meV. That makes the band 0.17 eV wide at half its height in the cold, and 0.27 eV at 300 K. The classical barrier to capture and the Huang–Rhys factor are too sensitive to the small forces that were left on the initial structure to be given. Any error in HSE06's gap passes into these energies. This capture is at the level (+1/0), 1.38 eV above the valence-band top and 0.32 eV below the conduction-band bottom. That isn't among the levels above, since the state at a charge of 0 misses being stable by 0.16 eV where it comes nearest. In that state, with one unpaired electron and 32% of the atoms' spin on one In, one P atom nearby moves 2.5 Å, into the empty site, and then has 3 P at 2.24 to 2.30 Å. Stiff modes rule the phonons' mean energy, so a Huang–Rhys factor made from it would be a lower bound. In our tests in GaN, this method's emission peaks were 0.15 to 0.9 eV too low.", "The size correction reaches 1.7 eV, so the energy at a charge of −3 is less sure. No charge more positive than +1 was calculated, though one was stable low in the gap for most such vacancies that we took further, so a level may be missing. At a charge of +1 it has in effect become P on In's site beside a vacancy of P. No barrier to that change was calculated, so a plain vacancy may persist, with other levels. Only the nearest neighbours are listed, so longer bonds may be left out.", "Separate calculations, on this crystal or similar ones, suggest that, at a charge of −2 or −3, the vacancy may have a lower structure than this search found, in which an atom of another element has left its own site for the empty one. So the values that this is estimated to change most aren't given, and others may be off by some tenths of an eV. The other values and notes are for the structures that were found, which may persist behind a barrier that wasn't calculated."]}, "run_times": {"this_property": ["Our DFT code, r²SCAN single point, 2 runs (16 atoms): 6 s (3×3×3 k-mesh) and 10 s (5×5×5 k-mesh) on 4 vCPUs (AMD EPYC).", "Our DFT code, r²SCAN single point with band energies, 3 runs (16 atoms): from 11 s (3×3×3 k-mesh, bands at 2 k-points) to 17 s (4×4×4 k-mesh, bands at 4 k-points) on 4 vCPUs (AMD EPYC), summing to 42 s.", "Our DFT code, HSE06 single point (16 atoms, 4×4×4 k-mesh): 47 s on 16 vCPUs (AMD EPYC).", "Our DFT code, r²SCAN DFPT Γ-point phonons, permittivity and Born charges with their ground state (16 atoms, 4×4×4 k-mesh, further k-points of its own for the field's response): 74 s on 16 vCPUs (AMD EPYC).", "pydefect, finite-size charge corrections, 32 runs: 2 to 3 s each on 4 vCPUs, summing to 66 s.", "Its runs, timed or not, include those on the perfect crystal, and any on an element, but not those behind its hull of competing phases."]}}